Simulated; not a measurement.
{"formula": "Mg5Pd2", "space_group": "Ibam", "property": "plasma frequency and Fermi velocity", "method": {"name": "r²SCAN", "program": "The DFT code and BoltzTraP2 26.3.1", "known_error": "In our tests on 28 metals, its plasma frequencies missed the measured ones by 13% in the median and were mostly too high, most of all in the magnets Fe and FeSn, at 1.7 and 2.6 times the measured."}, "notes": ["BoltzTraP2 interpolated the bands from 14151 irreducible k-points. The sums over the Fermi surface are at 300 K, without spin–orbit coupling. The plasma frequency is Drude's, unscreened. All electrons are taken to have one mean free path λ, which isn't calculated. Correlations that make electrons heavier are left out."], "structure": {"cell": {"a": 6.8, "b": 13.176, "c": 5.8}, "sites": [["Mg", "4a", 0, 0, 0.25], ["Mg", "8g", 0, 0.2317, 0.25], ["Mg", "8j", 0.1539, 0.4165, 0], ["Pd", "8j", 0.2346, 0.6228, 0]], "relaxed_in": "r²SCAN", "starting_structure": "a calculated one from the Alexandria database"}, "values": {"plasma_frequency_eV": 6.15, "rms_fermi_velocity_1e5_m_per_s": 8.79, "resistivity_times_mean_free_path_1e-16_ohm_m2": 12.3, "lowest_plasma_frequency_eV": 5.59, "highest_plasma_frequency_eV": 6.86, "resistivity_times_mean_free_path_along_best_axis_1e-16_ohm_m2": 10.4, "resistivity_times_mean_free_path_along_worst_axis_1e-16_ohm_m2": 14.6}, "ground_state": {"method": "r²SCAN", "program": "dft", "energy_above_hull_meV_per_atom": 30, "magnetic_order": "none"}, "notes_on_the_results": {"notes": ["The plasma frequency is 6.86 eV along a, 5.92 along c and 5.59 along b, with a root mean square of 6.15. On their own k-mesh, these sums have 0.35 states per eV and atom at the Fermi level.", "The resistivity times λ is 10.4 × 10⁻¹⁶ Ω m² along a, 12.5 along c and 14.6 along b, with a harmonic mean of 12.3.", "The remaining notes are on the crystal's structure and ground state.", "The crystal lies 30 meV per atom above another structure of this formula, a measured one (COD 1535344) in space group P6_3/mmc."]}, "run_times": {"this_property": ["r²SCAN single point with band energies, 30 runs (14 atoms, 200 k-points): from 13 s (bands at 65 k-points) to 2.1 min (bands at 1,175 k-points) on 16 vCPUs, summing to 24 min.", "BoltzTraP2, band interpolation and Boltzmann transport, 5 runs (14 atoms): from 7 s (6 bands, 65 irreducible k-points) to 33 s (7 bands, 2,349 irreducible k-points) on 4 vCPUs (AMD EPYC), summing to 66 s.", "BoltzTraP2, band interpolation and Boltzmann transport, 2 runs (14 atoms, 7 bands): 2.1 min (6,581 irreducible k-points) and 11 min (14,151 irreducible k-points) on 32 vCPUs.", "Together these used 13 vCPU-hours."]}}